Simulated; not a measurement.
{"formula": "Sc4GaC2S", "space_group": "P-6m2", "property": "Bader charges", "method": {"name": "r²SCAN, with Bader's analysis of the density", "program": "our DFT code", "known_error": "In our tests on over 100 crystals, our DFT code's and VASP's mean charges of an element differed by 0.01 e in the median, and by about 0.3 e at most, in perchlorates, where our DFT code's match a calculation with all the electrons."}, "notes": ["Sites are numbered by element in the order of the structure's list, and are given only where an element's atoms differ by 0.05 e or more.", "A Bader charge is not an oxidation state: in a salt it's usually smaller, and in an alloy it also counts how the atoms share the space.", "Our own script averages the atoms' charges, and gives any maximum of the density on a bond between two like atoms of a non-metal or metalloid to those atoms.", "Electrons between the atoms, as in an electride, count as an atom's unless the density has a maximum there."], "caution": "The crystal's structure or ground state is in some doubt; see the notes after the results.", "structure": {"cell": {"a": 3.379, "c": 13.296}, "sites": [["Sc", "2g", 0, 0, 0.3666], ["Sc", "2h", "1/3", "2/3", 0.182], ["Ga", "1a", 0, 0, 0], ["C", "2i", "2/3", "1/3", 0.2732], ["S", "1d", "1/3", "2/3", 0.5]], "relaxed_in": "r²SCAN", "starting_structure": "a calculated one from the Open Quantum Materials Database"}, "values": {"mean_charges_e": {"Sc": 1.71, "Ga": -1.08, "C": -2.2, "S": -1.38}, "charges_of_unlike_sites_e": {"Sc1": 1.76, "Sc2": 1.67}, "mean_basin_volumes_Å3": {"Sc": 10.4, "Ga": 31.2, "C": 18.0, "S": 22.8}}, "ground_state": {"method": "r²SCAN", "program": "our DFT code", "energy_above_hull_meV_per_atom": 52, "magnetic_order": "none", "kind_of_order_is_decided_in_this_method": false}, "notes_on_the_results": {"notes": ["The remaining notes are on the crystal's structure and ground state.", "The magnetic order is undecided, since the lowest states are too close to rank with confidence."]}, "run_times": {"this_property": ["Our DFT code, r²SCAN single point with Bader charges (8 atoms, 900 k-points): 23 s on 4 vCPUs (AMD EPYC)."]}}